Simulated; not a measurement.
{"formula": "Ca2Ag4F9", "space_group": "C2/c", "property": "Bader charges", "method": {"name": "r²SCAN, with Bader's analysis of the density", "program": "our DFT code", "known_error": "In our tests on over 100 crystals, our DFT code's and VASP's mean charges of an element differed by 0.01 e in the median, and by about 0.3 e at most, in perchlorates, where our DFT code's match a calculation with all the electrons."}, "notes": ["Sites are numbered by element in the order of the structure's list, and are given only where an element's atoms differ by 0.05 e or more.", "A Bader charge is not an oxidation state: in a salt it's usually smaller, and in an alloy it also counts how the atoms share the space.", "Our own script averages the atoms' charges, and gives any maximum of the density on a bond between two like atoms of a non-metal or metalloid to those atoms.", "Electrons between the atoms, as in an electride, count as an atom's unless the density has a maximum there.", "The remaining notes are on the crystal's structure and ground state.", "Without a U, r²SCAN can turn an insulating oxide or halide with moments into a metal.", "r²SCAN can give a metal moments that are too large, or that the real one lacks, and can choose the wrong order."], "caution": "The crystal's structure or ground state is in some doubt; see the notes after the results.", "values": {"mean_charges_e": {"Ag": 0.89, "Ca": 1.68, "F": -0.77}, "charges_of_unlike_sites_e": {"Ag1": 0.86, "Ag2": 0.93, "F1": -0.78, "F2": -0.74, "F3": -0.78, "F4": -0.81, "F5": -0.74}, "mean_basin_volumes_Å3": {"Ag": 18.7, "Ca": 11.6, "F": 13.6}}, "structure": {"cell": {"a": 10.32, "b": 6.229, "c": 13.716, "beta": 92.12}, "sites": [["Ag", "8f", 0.1563, -0.0102, 0.2253], ["Ag", "8f", 0.1618, -0.0031, 0.4881], ["Ca", "8f", 0.0227, 0.5276, 0.8716], ["F", "4e", 0, 0.7284, 0.25], ["F", "8f", 0.0123, 0.1004, 0.3788], ["F", "8f", 0.1412, 0.3728, 0.241], ["F", "8f", 0.1072, 0.3545, 0.5266], ["F", "8f", 0.2024, 0.3225, 0.9078]], "relaxed_in": "r²SCAN", "starting_structure": "a calculated one from the Alexandria database"}, "ground_state": {"method": "r²SCAN", "program": "our DFT code", "energy_above_hull_meV_per_atom": 66, "magnetic_order": "ferromagnetic", "kind_of_order_is_decided_in_this_method": false}, "notes_on_the_results": {"notes": ["The remaining notes are on the crystal's structure and ground state.", "The crystal's relaxation moved far from the starting structure.", "The magnetic order is undecided, since the lowest states are too close to rank with confidence.", "The ground state's Fermi level lies about 0.2 eV below a gap of about 1.9 eV, with 2 holes between them for every 30 atoms."]}, "run_times": {"this_property": ["Our DFT code, r²SCAN single point with Bader charges (30 atoms, 192 k-points, spin-polarised): 2.0 min on 16 vCPUs (AMD EPYC)."]}}